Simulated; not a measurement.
{"formula": "LaScSb", "space_group": "I4/mmm", "property": "dilute substitutional solute", "of": {"solute": "Cu"}, "method": {"name": "r²SCAN+rVV10 supercell, relaxed in a fixed cell and corrected for its strain", "program": "dft", "known_error": "In pure non-magnetic metals, plain r²SCAN missed 22 measured heats of solution by 0.13 eV on average and up to 0.5, 32 changes of volume by 0.6 Å³ and up to 3.8, with transition metals' the worst, and 18 bindings with a vacancy by 0.07 eV and up to 0.2, and all three heats at saturation were 0.3 to 0.7 eV too high; no compound was checked; no magnet was checked in this functional."}, "notes": ["One atom of Cu took the place of one of Sb or Sc or La in a ferromagnetic supercell of 54 atoms that repeats every 12.8 Å, and the atoms were relaxed in the fixed cell. Each of three unlike sites was calculated.", "The values leave out spin–orbit coupling.", "The remaining notes are on the crystal's structure and ground state.", "r²SCAN+rVV10 can give a metal moments that are too large, or that the real one lacks, and can choose the wrong order."], "caution": "The crystal's structure or ground state is in some doubt; see the notes after the results.", "values": {"replaces": "Sb", "heat_of_solution_from_its_element_eV": 0.21, "chemical_potential_of_the_replaced_atom_for_that_heat_from_its_element_eV": -3.01, "heat_of_solution_at_saturation_eV": 0.81, "change_of_volume_Å3_per_solute_atom": -9.4}, "structure": {"cell": {"a": 4.483, "c": 17.101}, "sites": [["La", "4e", 0, 0, 0.1767], ["Sc", "4c", 0, 0.5, 0], ["Sb", "4e", 0, 0, 0.3778]], "relaxed_in": "r²SCAN+rVV10", "starting_structure": "a calculated one from the Materials Project"}, "ground_state": {"method": "r²SCAN+rVV10", "program": "dft", "energy_above_hull_meV_per_atom": 0, "magnetic_order": "ferromagnetic"}, "notes_on_the_results": {"notes": ["Its heat of solution on Sb is 0.21 eV, counted from fcc Cu (space group Fm-3m). That is for the growth of the host that favours the solute most, with a chemical potential, counted from the element at 0 K, of −3.01 eV for Sb, in equilibrium with elemental Sc and solid La₂Sb from the Materials Project. The heat would be 0.92 eV on Sc and 2.14 eV on La, in the growth that favours each. So those differences needn't be site preferences. The Cu prefers the site of Sb to that of Sc by 0.80 eV where the host is grown poorest in Sb, the site of Sb to that of Sc by 0.49 eV where it is poorest in Sc, and the site of Sb to that of Sc by 0.24 eV where it is poorest in La. At saturation the heat on Sb is 0.81 eV, with chemical potentials, counted from the elements at 0 K, of −0.46 eV for Cu and −2.87 eV for Sb, in equilibrium with solid La₂Sb from the Materials Project and solid Sc₂Cu (structure by analogy). That heat depends on how stable solid Sc₂Cu really is, for which only a predicted structure was used. The higher the heat at saturation, the less dissolves.", "With the Cu on Sb, relaxing moves the nearest atoms: 4 Sc by 0.11 Å inwards; 5 La by 0.10 Å inwards. The Cu ends 0.28 Å off the site, and as nearest neighbours has 4 Sc at 2.77 Å and 5 La at 3.29 to 3.63 Å. By the cell's stress and the host's bulk modulus, each atom of Cu would shrink the crystal by 9.4 Å³, or 33% of a mean atom's volume. The Cu has next to no moment. It changes the crystal's net moment by −3.13 μB.", "On Sc the Cu would change the volume by −10.9 Å³, and has 4 Sc at 2.97 Å and 4 Sb at 3.14 Å. On La it would change the volume by −6.1 Å³, ends 1.43 Å off the site, and has 4 Sc at 2.75 Å and 4 Sb at 3.19 Å.", "No site between the atoms was calculated. Each cell was relaxed again after the Cu had been pushed 0.3 Å off its place, so that no symmetry could hold it. That gained no more than 0.02 eV. A lower form may still have been missed. Zero-point motion and the entropy of vibrations are left out.", "The remaining notes are on the crystal's structure and ground state.", "Learned potentials relaxed some other structures of this formula and put them higher, and DFT didn't calculate them, so one may still be lower.", "Spin–orbit coupling takes the ground state's density of states at the Fermi level from 0.70 to 1.00 per eV per atom. So large a change may come from a sharp peak, and is then unreliable."]}, "run_times": {"this_property": ["Choice of a supercell: 3 s on 16 vCPUs (AMD EPYC).", "r²SCAN+rVV10 single point, 12 runs (spin-polarised): from 13 s (6 atoms, 1,125 k-points) to 7.6 min (54 atoms, 5×5×5 k-mesh) on 16 vCPUs (AMD EPYC), summing to 33 min.", "r²SCAN+rVV10 relaxation in a fixed cell, 9 runs (54 atoms, 16 k-points, spin-polarised): from 97 s (4 steps) to 7.4 min (8 steps) on 16 vCPUs (AMD EPYC), summing to 34 min.", "Together these used 18 vCPU-hours.", "Its runs, timed or not, include those on the perfect crystal, but not any shared ones behind its elements' energies and its competing phases."]}}